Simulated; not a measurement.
{"series": "GaN with 8 Zn on cation sites and 8 X on cation sites, in a cell of 48 formula units, as a film at 0% strain", "what_changes": "the element X", "about": "These values are gathered from the members' own records, and the series may have further members that aren't given here. A pair of members is compared in the methods that have both. The methods disagree on it if two put it in opposite orders, each by more than any stated margin, and it's otherwise too close to tell if one is within that margin. Signs are counted likewise. A percentage is null where the mean size is within the margin. Agreement between methods doesn't show that they're right.", "quantities": [{"quantity": "the wurtzite phase's gap, in eV", "methods_and_checks": ["DFT, from structures that the learned potential PET-MAD proposed. Each semilocal functional has its own relaxations, and any other method is a single point on those of r²SCAN+rVV10. A film is a bulk cell, strained from its own composition's stress-free wurtzite phase. The gap counts a defect's level. The nearest checks against measurements follow. The HSE06 gap, against AlScN, AlBN, AlYN and ZnMgO films: 12% off on 13 values (mark 10%); the changes are 39% off; 7 of 8 go the right way. This missed our marks."], "members": [{"member": "Ti", "r²SCAN+rVV10": 1.57, "r²SCAN": 1.59, "PBEsol": 1.33, "LDA": 1.28, "HSE06": 2.47}, {"member": "Zr", "r²SCAN+rVV10": 1.74, "r²SCAN": 1.76, "PBEsol": 1.34, "LDA": 1.49, "HSE06": 2.59}, {"member": "Hf", "r²SCAN+rVV10": 1.68, "r²SCAN": 1.69, "PBEsol": 1.27, "LDA": 1.45, "HSE06": 2.54}, {"member": "Si", "r²SCAN+rVV10": 1.73, "r²SCAN": 1.74, "PBEsol": 1.29, "LDA": 1.5, "HSE06": 2.69}], "agreement": {"margin": 0.03, "all methods": {"on_each_member's_sign": {"agree": 4, "disagree": 0}, "on_each_pair's_order": {"agree": 1, "disagree": 3, "too_close_to_tell": 2}}, "r²SCAN against r²SCAN+rVV10": {"on_each_member's_sign": {"agree": 4, "disagree": 0}, "on_each_pair's_order": {"agree": 5, "disagree": 0, "too_close_to_tell": 1}, "mean_difference": 0.015, "mean_absolute_difference_as_percent_of_the_mean_size": 0.9, "mean_absolute_difference_in_changes_between_members_as_percent_of_their_mean_size": 7.1}, "PBEsol against r²SCAN+rVV10": {"on_each_member's_sign": {"agree": 4, "disagree": 0}, "on_each_pair's_order": {"agree": 1, "disagree": 2, "too_close_to_tell": 3}, "mean_difference": -0.372, "mean_absolute_difference_as_percent_of_the_mean_size": 22.2, "mean_absolute_difference_in_changes_between_members_as_percent_of_their_mean_size": 108.9}, "LDA against r²SCAN+rVV10": {"on_each_member's_sign": {"agree": 4, "disagree": 0}, "on_each_pair's_order": {"agree": 5, "disagree": 0, "too_close_to_tell": 1}, "mean_difference": -0.25, "mean_absolute_difference_as_percent_of_the_mean_size": 14.9, "mean_absolute_difference_in_changes_between_members_as_percent_of_their_mean_size": 35.7}, "HSE06 against r²SCAN+rVV10": {"on_each_member's_sign": {"agree": 4, "disagree": 0}, "on_each_pair's_order": {"agree": 5, "disagree": 0, "too_close_to_tell": 1}, "mean_difference": 0.893, "mean_absolute_difference_as_percent_of_the_mean_size": 53.1, "mean_absolute_difference_in_changes_between_members_as_percent_of_their_mean_size": 66.1}}}, {"quantity": "the barrier to uniform reversal by the layered hexagonal structure, in meV per formula unit", "methods_and_checks": ["DFT, from structures that the learned potential PET-MAD proposed. Each semilocal functional has its own relaxations, and any other method is a single point on those of r²SCAN+rVV10. A film is a bulk cell, strained from its own composition's stress-free wurtzite phase. A barrier is its top over the starting state, so it leaves out the larger climb from any lower structure on the way. Barriers have no measured values. The nearest checks against measurements follow, for r²SCAN+rVV10. The steepest slope of a uniform reversal's energy against its polarisation, in stress-free cells, against alloy films' coercive fields: 4.0 times as large on 9 values (mark 50%). This missed our marks. In clamped AlScN it's 6 times. Films switch by nuclei and moving walls. That slope's relative changes, against those of coercive fields: the changes are 39% off; 12 of 14 go the right way. This met our marks."], "members": [{"member": "Ti", "r²SCAN+rVV10": 409.2, "r²SCAN": 407.9, "PBEsol": 385.3, "LDA": 402.5, "HSE06": 418.6}, {"member": "Zr", "r²SCAN+rVV10": 363.0, "r²SCAN": 360.3, "PBEsol": 341.6, "LDA": 358.4, "HSE06": 365.9}, {"member": "Hf", "r²SCAN+rVV10": 373.6, "r²SCAN": 371.6, "PBEsol": 353.1, "LDA": 371.0, "HSE06": 381.2}, {"member": "Si", "r²SCAN+rVV10": 565.2, "r²SCAN": 557.2, "PBEsol": 532.8, "LDA": 557.5, "HSE06": 569.1}], "agreement": {"margin": 2.0, "all methods": {"on_each_member's_sign": {"agree": 4, "disagree": 0}, "on_each_pair's_order": {"agree": 6, "disagree": 0}}, "r²SCAN against r²SCAN+rVV10": {"on_each_member's_sign": {"agree": 4, "disagree": 0}, "on_each_pair's_order": {"agree": 6, "disagree": 0}, "mean_difference": -3.5, "mean_absolute_difference_as_percent_of_the_mean_size": 0.8, "mean_absolute_difference_in_changes_between_members_as_percent_of_their_mean_size": 3.2}, "PBEsol against r²SCAN+rVV10": {"on_each_member's_sign": {"agree": 4, "disagree": 0}, "on_each_pair's_order": {"agree": 6, "disagree": 0}, "mean_difference": -24.6, "mean_absolute_difference_as_percent_of_the_mean_size": 5.7, "mean_absolute_difference_in_changes_between_members_as_percent_of_their_mean_size": 5.9}, "LDA against r²SCAN+rVV10": {"on_each_member's_sign": {"agree": 4, "disagree": 0}, "on_each_pair's_order": {"agree": 6, "disagree": 0}, "mean_difference": -5.4, "mean_absolute_difference_as_percent_of_the_mean_size": 1.3, "mean_absolute_difference_in_changes_between_members_as_percent_of_their_mean_size": 2.7}, "HSE06 against r²SCAN+rVV10": {"on_each_member's_sign": {"agree": 4, "disagree": 0}, "on_each_pair's_order": {"agree": 6, "disagree": 0}, "mean_difference": 5.95, "mean_absolute_difference_as_percent_of_the_mean_size": 1.4, "mean_absolute_difference_in_changes_between_members_as_percent_of_their_mean_size": 3.6}}}, {"quantity": "the barrier on the lowest free path found, in meV per formula unit", "methods_and_checks": ["DFT, from structures that the learned potential PET-MAD proposed. Each semilocal functional has its own relaxations, and any other method is a single point on those of r²SCAN+rVV10. A film is a bulk cell, strained from its own composition's stress-free wurtzite phase. A barrier is its top over the starting state, so it leaves out the larger climb from any lower structure on the way. On a free path the rows of atoms needn't reverse in step, so its barrier depends on the cell's size. The main method is r²SCAN+rVV10. The other methods have only the saddle that is highest in the main one. Barriers have no measured values. The nearest checks against measurements follow, for r²SCAN+rVV10. The steepest slope of a uniform reversal's energy against its polarisation, in stress-free cells, against alloy films' coercive fields: 4.0 times as large on 9 values (mark 50%). This missed our marks. In clamped AlScN it's 6 times. Films switch by nuclei and moving walls. That slope's relative changes, against those of coercive fields: the changes are 39% off; 12 of 14 go the right way. This met our marks."], "members": [{"member": "Ti", "r²SCAN+rVV10": 99.1, "r²SCAN": 93.6, "PBEsol": 92.0, "LDA": 98.3, "HSE06": 90.8}, {"member": "Zr", "r²SCAN+rVV10": 88.1, "r²SCAN": 83.9, "PBEsol": 83.6, "LDA": 88.3, "HSE06": 82.7}, {"member": "Hf", "r²SCAN+rVV10": 96.6, "r²SCAN": 91.0, "PBEsol": 90.6, "LDA": 96.9, "HSE06": 88.3}, {"member": "Si", "r²SCAN+rVV10": 114.7, "r²SCAN": 108.9, "PBEsol": 107.4, "LDA": 114.4, "HSE06": 107.0}], "agreement": {"margin": 2.0, "all methods": {"on_each_member's_sign": {"agree": 4, "disagree": 0}, "on_each_pair's_order": {"agree": 5, "disagree": 0, "too_close_to_tell": 1}}, "r²SCAN against r²SCAN+rVV10": {"on_each_member's_sign": {"agree": 4, "disagree": 0}, "on_each_pair's_order": {"agree": 6, "disagree": 0}, "mean_difference": -5.27, "mean_absolute_difference_as_percent_of_the_mean_size": 5.3, "mean_absolute_difference_in_changes_between_members_as_percent_of_their_mean_size": 6.0}, "PBEsol against r²SCAN+rVV10": {"on_each_member's_sign": {"agree": 4, "disagree": 0}, "on_each_pair's_order": {"agree": 5, "disagree": 0, "too_close_to_tell": 1}, "mean_difference": -6.22, "mean_absolute_difference_as_percent_of_the_mean_size": 6.2, "mean_absolute_difference_in_changes_between_members_as_percent_of_their_mean_size": 11.5}, "LDA against r²SCAN+rVV10": {"on_each_member's_sign": {"agree": 4, "disagree": 0}, "on_each_pair's_order": {"agree": 5, "disagree": 0, "too_close_to_tell": 1}, "mean_difference": -0.15, "mean_absolute_difference_as_percent_of_the_mean_size": 0.4, "mean_absolute_difference_in_changes_between_members_as_percent_of_their_mean_size": 4.6}, "HSE06 against r²SCAN+rVV10": {"on_each_member's_sign": {"agree": 4, "disagree": 0}, "on_each_pair's_order": {"agree": 6, "disagree": 0}, "mean_difference": -7.42, "mean_absolute_difference_as_percent_of_the_mean_size": 7.5, "mean_absolute_difference_in_changes_between_members_as_percent_of_their_mean_size": 11.3}}}, {"quantity": "the polarisation that reverses by the layered hexagonal structure, in μC/cm²", "methods_and_checks": ["DFT, from structures that the learned potential PET-MAD proposed. Each semilocal functional has its own relaxations, and any other method is a single point on those of r²SCAN+rVV10. A film is a bulk cell, strained from its own composition's stress-free wurtzite phase. The nearest checks against measurements follow, for r²SCAN+rVV10. The polarisation, against the remanent one of AlScN, AlBN, AlYN, AlGdN, GaScN and ZnMgO films: 7% off on 15 values (mark 10%); the changes are 37% off; 6 of 6 go the right way. This met our marks."], "members": [{"member": "Ti", "r²SCAN+rVV10": 130.1, "r²SCAN": 129.6, "PBEsol": 130.0, "LDA": 132.6}, {"member": "Zr", "r²SCAN+rVV10": 121.2, "r²SCAN": 121.0, "PBEsol": 121.3, "LDA": 123.2}, {"member": "Hf", "r²SCAN+rVV10": 123.2, "r²SCAN": 122.9, "PBEsol": 123.2, "LDA": 125.6}, {"member": "Si", "r²SCAN+rVV10": 137.2, "r²SCAN": 136.5, "PBEsol": 136.9, "LDA": 139.7}], "agreement": {"margin": 0.3, "all methods": {"on_each_member's_sign": {"agree": 4, "disagree": 0}, "on_each_pair's_order": {"agree": 6, "disagree": 0}}, "r²SCAN against r²SCAN+rVV10": {"on_each_member's_sign": {"agree": 4, "disagree": 0}, "on_each_pair's_order": {"agree": 6, "disagree": 0}, "mean_difference": -0.425, "mean_absolute_difference_as_percent_of_the_mean_size": 0.3, "mean_absolute_difference_in_changes_between_members_as_percent_of_their_mean_size": 3.1}, "PBEsol against r²SCAN+rVV10": {"on_each_member's_sign": {"agree": 4, "disagree": 0}, "on_each_pair's_order": {"agree": 6, "disagree": 0}, "mean_difference": -0.075, "mean_absolute_difference_as_percent_of_the_mean_size": 0.1, "mean_absolute_difference_in_changes_between_members_as_percent_of_their_mean_size": 2.4}, "LDA against r²SCAN+rVV10": {"on_each_member's_sign": {"agree": 4, "disagree": 0}, "on_each_pair's_order": {"agree": 6, "disagree": 0}, "mean_difference": 2.35, "mean_absolute_difference_as_percent_of_the_mean_size": 1.8, "mean_absolute_difference_in_changes_between_members_as_percent_of_their_mean_size": 2.9}}}]}